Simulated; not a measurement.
{"formula": "CaFeO2", "space_group": "P-42_1m", "property": "Bader charges", "method": {"name": "r²SCAN+U (U = 2.5 eV on Fe), with Bader's analysis of the density", "program": "our DFT code", "known_error": "In our tests on over 100 crystals, our DFT code's and VASP's mean charges of an element differed by 0.01 e in the median, and by about 0.3 e at most, in perchlorates, where our DFT code's match a calculation with all the electrons."}, "notes": ["A Bader charge is not an oxidation state: in a salt it's usually smaller, and in an alloy it also counts how the atoms share the space.", "Our own script averages the atoms' charges, and gives any maximum of the density on a bond between two like atoms of a non-metal or metalloid to those atoms.", "The remaining notes are on the crystal's structure and ground state.", "In our tests on oxides, the gap in r²SCAN with a U missed measured ones by 0.5 eV on average, and was about as often too wide as too narrow.", "r²SCAN+U can choose the wrong magnetic order, or give one to a crystal that really has none."], "caution": "The crystal's structure or ground state is in some doubt; see the notes after the results.", "structure": {"cell": {"a": 5.507, "c": 3.379}, "sites": [["Ca", "2c", 0, 0.5, 0.4164], ["Fe", "2a", 0, 0, 0], ["O", "4e", 0.222, 0.722, 0.8883]], "relaxed_in": "r²SCAN+U (U = 2.5 eV on Fe)", "starting_structure": "a calculated one from the Materials Project"}, "values": {"mean_charges_e": {"Ca": 1.56, "Fe": 1.28, "O": -1.42}, "mean_basin_volumes_Å3": {"Ca": 11.6, "Fe": 12.0, "O": 13.8}}, "ground_state": {"method": "r²SCAN+U", "program": "our DFT code", "energy_above_hull_meV_per_atom": 35, "magnetic_order": "antiferromagnetic"}, "notes_on_the_results": {"notes": ["The remaining notes are on the crystal's structure and ground state.", "The lowest calculated mixture of competing phases rests on the fitted energy of Fe, with which that metal's compounds are usually off by 0.1 eV for each of its atoms, and seldom by over 0.3. Alloys and other metal-rich compounds of Fe are left out in r²SCAN+U, and one of them might lower the mixture."]}, "run_times": {"this_property": ["Our DFT code, r²SCAN+U single point with Bader charges (16 atoms, 192 k-points, spin-polarised): 49 s on 4 vCPUs (AMD EPYC)."]}}